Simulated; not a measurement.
{"series": "The ions of Pd(O)X, in the gas", "what_changes": "the ligand X", "about": "These values are gathered from the members' own records, and the series may have further members that aren't given here. A pair of members is compared in the methods that have both. The methods disagree on it if two put it in opposite orders, each by more than any stated margin, and it's otherwise too close to tell if one is within that margin. Signs are counted likewise. A percentage is null where the mean size is within the margin. Agreement between methods doesn't show that they're right.", "quantities": [{"quantity": "the vertical ionisation energy, in eV", "methods_and_checks": ["Single points in PySCF, in a triple-zeta basis with diffuse functions (quadruple zeta for CCSD(T)), on ωB97X-D3(BJ) structures, with a shared spin–orbit shift and, unless the value is vertical, zero-point energy. A member may never have been made. The check that follows covers only the members that are marked as within it. On 24 measured vertical ionisation energies of transition metals' compounds (d⁰ and d¹⁰ halides and oxides, metallocenes and two carbonyls), ωB97M-V is off by a mean of 0.22 eV (2.3%), which passes the limit of 5% that was set beforehand, as do its trends."], "members": [{"member": "PdOF (X = F)", "ωB97M-V": 11.16, "PBE0-D3(BJ)": 11.12, "r²SCAN-D4": 10.94, "B2GP-PLYP-D3(BJ)": 11.51, "CCSD(T)": 11.2}, {"member": "PdOCl (X = Cl)", "note": "In ωB97M-V, PdOCl⁺ at the neutral's structure is a mixture of spins (⟨S²⟩ is 2.87, against 2.00 for a pure triplet), and no energy is corrected for that.", "ωB97M-V": 10.65, "PBE0-D3(BJ)": 10.65, "r²SCAN-D4": 10.63, "B2GP-PLYP-D3(BJ)": 10.85, "CCSD(T)": 10.76}, {"member": "PdOBr (X = Br)", "note": "In ωB97M-V, PdOBr⁺ at the neutral's structure is a mixture of spins (⟨S²⟩ is 2.92, against 2.00 for a pure triplet), and no energy is corrected for that.", "ωB97M-V": 9.95, "PBE0-D3(BJ)": 10.05, "r²SCAN-D4": 10.1, "B2GP-PLYP-D3(BJ)": 10.18, "CCSD(T)": 10.11}, {"member": "PdO(OH) (X = OH, hydroxo)", "note": "In ωB97M-V, PdO(OH)⁺ at the neutral's structure is a mixture of spins (⟨S²⟩ is 2.83, against 2.00 for a pure triplet), and no energy is corrected for that.", "ωB97M-V": 10.07, "PBE0-D3(BJ)": 10.05, "r²SCAN-D4": 10.04, "B2GP-PLYP-D3(BJ)": 10.26, "CCSD(T)": 10.24}], "agreement": {"margin": 0.05, "all methods": {"on_each_member's_sign": {"agree": 4, "disagree": 0}, "on_each_pair's_order": {"agree": 5, "disagree": 1}}, "PBE0-D3(BJ) against ωB97M-V": {"on_each_member's_sign": {"agree": 4, "disagree": 0}, "on_each_pair's_order": {"agree": 5, "disagree": 0, "too_close_to_tell": 1}, "mean_difference": 0.01, "mean_absolute_difference_as_percent_of_the_mean_size": 0.4, "mean_absolute_difference_in_changes_between_members_as_percent_of_their_mean_size": 10.5}, "r²SCAN-D4 against ωB97M-V": {"on_each_member's_sign": {"agree": 4, "disagree": 0}, "on_each_pair's_order": {"agree": 5, "disagree": 1}, "mean_difference": -0.03, "mean_absolute_difference_as_percent_of_the_mean_size": 1.0, "mean_absolute_difference_in_changes_between_members_as_percent_of_their_mean_size": 26.6}, "B2GP-PLYP-D3(BJ) against ωB97M-V": {"on_each_member's_sign": {"agree": 4, "disagree": 0}, "on_each_pair's_order": {"agree": 6, "disagree": 0}, "mean_difference": 0.242, "mean_absolute_difference_as_percent_of_the_mean_size": 2.3, "mean_absolute_difference_in_changes_between_members_as_percent_of_their_mean_size": 12.1}, "CCSD(T) against ωB97M-V": {"on_each_member's_sign": {"agree": 4, "disagree": 0}, "on_each_pair's_order": {"agree": 6, "disagree": 0}, "mean_difference": 0.12, "mean_absolute_difference_as_percent_of_the_mean_size": 1.1, "mean_absolute_difference_in_changes_between_members_as_percent_of_their_mean_size": 10.5}}}, {"quantity": "the adiabatic ionisation energy, in eV", "methods_and_checks": ["Single points in PySCF, in a triple-zeta basis with diffuse functions (quadruple zeta for CCSD(T)), on ωB97X-D3(BJ) structures, with a shared spin–orbit shift and, unless the value is vertical, zero-point energy. A member may never have been made. Each ion has the lowest form that any start reached. Other isomers weren't searched for, and may lie lower. The check that follows covers only the members that are marked as within it. On 23 measured adiabatic ionisation energies of transition metals' compounds (small oxides, carbonyls, Cp compounds and three monofluorides), ωB97M-V is off by a mean of 0.22 eV (2.9%), which passes the limit of 5% that was set beforehand, as do its trends."], "members": [{"member": "PdOF (X = F)", "ωB97M-V": 11.05, "PBE0-D3(BJ)": 11.01, "r²SCAN-D4": 10.88, "B2GP-PLYP-D3(BJ)": 11.4, "CCSD(T)": 11.11}, {"member": "PdOCl (X = Cl)", "note": "In ωB97M-V, PdOCl⁺ is a mixture of spins (⟨S²⟩ is 2.92, against 2.00 for a pure triplet), and no energy is corrected for that.", "ωB97M-V": 10.61, "PBE0-D3(BJ)": 10.64, "r²SCAN-D4": 10.67, "B2GP-PLYP-D3(BJ)": 10.83, "CCSD(T)": 10.73}, {"member": "PdOBr (X = Br)", "note": "The quintet of PdOBr⁺ lies too close to its triplet to be sure of its spin. In ωB97M-V, PdOBr⁺ is a mixture of spins (⟨S²⟩ is 2.96, against 2.00 for a pure triplet), and no energy is corrected for that.", "ωB97M-V": 9.87, "PBE0-D3(BJ)": 10.03, "r²SCAN-D4": 10.13, "B2GP-PLYP-D3(BJ)": 10.13, "CCSD(T)": 10.05}, {"member": "PdO(OH) (X = OH, hydroxo)", "note": "In ωB97M-V, PdO(OH)⁺ is a mixture of spins (⟨S²⟩ is 2.92, against 2.00 for a pure triplet), and no energy is corrected for that.", "ωB97M-V": 9.96, "PBE0-D3(BJ)": 9.99, "r²SCAN-D4": 10.03, "B2GP-PLYP-D3(BJ)": 10.13, "CCSD(T)": 10.14}], "agreement": {"margin": 0.05, "all methods": {"on_each_member's_sign": {"agree": 4, "disagree": 0}, "on_each_pair's_order": {"agree": 5, "disagree": 1}}, "PBE0-D3(BJ) against ωB97M-V": {"on_each_member's_sign": {"agree": 4, "disagree": 0}, "on_each_pair's_order": {"agree": 5, "disagree": 0, "too_close_to_tell": 1}, "mean_difference": 0.045, "mean_absolute_difference_as_percent_of_the_mean_size": 0.6, "mean_absolute_difference_in_changes_between_members_as_percent_of_their_mean_size": 14.3}, "r²SCAN-D4 against ωB97M-V": {"on_each_member's_sign": {"agree": 4, "disagree": 0}, "on_each_pair's_order": {"agree": 5, "disagree": 1}, "mean_difference": 0.055, "mean_absolute_difference_as_percent_of_the_mean_size": 1.3, "mean_absolute_difference_in_changes_between_members_as_percent_of_their_mean_size": 31.0}, "B2GP-PLYP-D3(BJ) against ωB97M-V": {"on_each_member's_sign": {"agree": 4, "disagree": 0}, "on_each_pair's_order": {"agree": 5, "disagree": 0, "too_close_to_tell": 1}, "mean_difference": 0.25, "mean_absolute_difference_as_percent_of_the_mean_size": 2.4, "mean_absolute_difference_in_changes_between_members_as_percent_of_their_mean_size": 13.8}, "CCSD(T) against ωB97M-V": {"on_each_member's_sign": {"agree": 4, "disagree": 0}, "on_each_pair's_order": {"agree": 6, "disagree": 0}, "mean_difference": 0.135, "mean_absolute_difference_as_percent_of_the_mean_size": 1.3, "mean_absolute_difference_in_changes_between_members_as_percent_of_their_mean_size": 10.0}}}, {"quantity": "the adiabatic electron affinity, in eV", "methods_and_checks": ["Single points in PySCF, in a triple-zeta basis with diffuse functions (quadruple zeta for CCSD(T)), on ωB97X-D3(BJ) structures, with a shared spin–orbit shift and, unless the value is vertical, zero-point energy. A member may never have been made. Each ion has the lowest form that any start reached. Other isomers weren't searched for, and may lie lower. The check that follows covers only the members that are marked as within it. On 36 measured adiabatic electron affinities of transition metals' compounds (mostly oxides and carbonyls, with only two halides), ωB97M-V is off by a mean of 0.20 eV (9.8%), which passes the limit of 12% that was set beforehand, as do its trends."], "members": [{"member": "PdOF (X = F)", "ωB97M-V": 2.98, "PBE0-D3(BJ)": 2.9, "r²SCAN-D4": 2.92, "B2GP-PLYP-D3(BJ)": 3.33, "CCSD(T)": 3.13}, {"member": "PdOCl (X = Cl)", "ωB97M-V": 3.3, "PBE0-D3(BJ)": 3.17, "r²SCAN-D4": 3.15, "B2GP-PLYP-D3(BJ)": 3.64, "CCSD(T)": 3.41}, {"member": "PdOBr (X = Br)", "ωB97M-V": 3.36, "PBE0-D3(BJ)": 3.21, "r²SCAN-D4": 3.18, "B2GP-PLYP-D3(BJ)": 3.7, "CCSD(T)": 3.46}, {"member": "PdO(OH) (X = OH, hydroxo)", "ωB97M-V": 2.7, "PBE0-D3(BJ)": 2.59, "r²SCAN-D4": 2.61, "B2GP-PLYP-D3(BJ)": 3.19, "CCSD(T)": 2.86}], "agreement": {"margin": 0.05, "all methods": {"on_each_member's_sign": {"agree": 4, "disagree": 0}, "on_each_pair's_order": {"agree": 5, "disagree": 0, "too_close_to_tell": 1}}, "PBE0-D3(BJ) against ωB97M-V": {"on_each_member's_sign": {"agree": 4, "disagree": 0}, "on_each_pair's_order": {"agree": 5, "disagree": 0, "too_close_to_tell": 1}, "mean_difference": -0.118, "mean_absolute_difference_as_percent_of_the_mean_size": 3.8, "mean_absolute_difference_in_changes_between_members_as_percent_of_their_mean_size": 10.0}, "r²SCAN-D4 against ωB97M-V": {"on_each_member's_sign": {"agree": 4, "disagree": 0}, "on_each_pair's_order": {"agree": 5, "disagree": 0, "too_close_to_tell": 1}, "mean_difference": -0.12, "mean_absolute_difference_as_percent_of_the_mean_size": 3.9, "mean_absolute_difference_in_changes_between_members_as_percent_of_their_mean_size": 18.3}, "B2GP-PLYP-D3(BJ) against ωB97M-V": {"on_each_member's_sign": {"agree": 4, "disagree": 0}, "on_each_pair's_order": {"agree": 6, "disagree": 0}, "mean_difference": 0.38, "mean_absolute_difference_as_percent_of_the_mean_size": 12.3, "mean_absolute_difference_in_changes_between_members_as_percent_of_their_mean_size": 20.0}, "CCSD(T) against ωB97M-V": {"on_each_member's_sign": {"agree": 4, "disagree": 0}, "on_each_pair's_order": {"agree": 5, "disagree": 0, "too_close_to_tell": 1}, "mean_difference": 0.13, "mean_absolute_difference_as_percent_of_the_mean_size": 4.2, "mean_absolute_difference_in_changes_between_members_as_percent_of_their_mean_size": 9.6}}}, {"quantity": "the peak of the total cross section for ionisation by electrons, in Å²", "methods_and_checks": ["The binary-encounter-Bethe (BEB) model, on PySCF's Hartree–Fock orbitals with its threshold moved to DFT's ionisation energy, or on G₀W₀'s levels from ωB97X-D3(BJ). Both have core potentials beyond Ne. On 1 measured peak cross section of a transition metal's compound, BEB on Hartree–Fock's levels is off by 0.30 Å² (2.0%), but that is too few to judge."], "members": [{"member": "PdOF (X = F)", "BEB on Hartree–Fock's levels": 6.85, "BEB on G₀W₀'s levels": 8.1}, {"member": "PdOCl (X = Cl)", "BEB on Hartree–Fock's levels": 9.25, "BEB on G₀W₀'s levels": 10.3}, {"member": "PdOBr (X = Br)", "BEB on Hartree–Fock's levels": 10.1, "BEB on G₀W₀'s levels": 11.2}, {"member": "PdO(OH) (X = OH, hydroxo)", "BEB on Hartree–Fock's levels": 7.76, "BEB on G₀W₀'s levels": 9.39}], "agreement": {"BEB on G₀W₀'s levels against BEB on Hartree–Fock's levels": {"on_each_member's_sign": {"agree": 4, "disagree": 0}, "on_each_pair's_order": {"agree": 6, "disagree": 0}, "mean_difference": 1.26, "mean_absolute_difference_as_percent_of_the_mean_size": 14.8, "mean_absolute_difference_in_changes_between_members_as_percent_of_their_mean_size": 16.8}}}, {"quantity": "the mean static electronic polarisability, in Å³", "methods_and_checks": ["ωB97M-V without its VV10 term, in PySCF, with all electrons in x2c-TZVPPall and diffuse functions. The polarisability is the electronic part alone, from the dipole in small static fields. The check that follows covers only the members that are marked as within it. On 16 measured polarisabilities (of hydrides, halides, three metallocenes and OsO4), ωB97M-V is off by a mean of 0.31 Å³ (3.6%), which passes the limit of 6% that was set beforehand, as do its trends."], "members": [{"member": "PdOF (X = F)", "ωB97M-V": 5.31}, {"member": "PdOCl (X = Cl)", "ωB97M-V": 8.28}, {"member": "PdOBr (X = Br)", "ωB97M-V": 9.86}, {"member": "PdO(OH) (X = OH, hydroxo)", "ωB97M-V": 7.01}]}]}